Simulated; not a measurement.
{"formula": "Ga2Sn2S5", "space_group": "Pna2_1", "property": "relaxed structure and ground state", "method": {"name": "PBEsol", "program": "dft", "in_general": "The crystal is relaxed with density functional theory in a plane-wave PAW code, using PBEsol, a GGA functional, with spin. DFT starts from a learned potential's guess (PET-MAD or PET-OMat) where that lies near the starting structure, and from the starting structure too where the guess goes far. A few collinear magnetic orders are tried wherever a moment survives, and the relaxation keeps the starting symmetry unless such an order lowers it. All this is at 0 K, for perfectly ordered crystals, without zero-point energy, spin–orbit coupling, a Hubbard U or long-range dispersion forces."}, "values": {"volume_Å3_per_atom": 22.88, "density_g_per_cm3": 4.33, "formation_energy_eV_per_atom": -0.608, "band_gap_eV": 1.43, "least_direct_gap_eV": 1.48, "magnetic_order": "none"}, "structure": {"cell": {"a": 12.344, "b": 6.203, "c": 10.758}, "sites": [["Ga", "4a", 0.1802, 0.1404, 0], ["Ga", "4a", 0.2339, 0.6345, 0.1693], ["Sn", "4a", 0.018, 0.446, 0.5242], ["Sn", "4a", 0.0487, 0.0476, 0.3067], ["S", "4a", 0.002, 0.1347, 0.0598], ["S", "4a", 0.0609, 0.634, 0.2495], ["S", "4a", 0.169, 0.9554, 0.8166], ["S", "4a", 0.2117, 0.486, 0.6483], ["S", "4a", 0.2256, 0.4901, 0.9759]], "relaxed_in": "PBEsol", "starting_structure": "a measured one from the Crystallography Open Database", "before_relaxation": {"space_group": "Pna2_1", "cell": {"a": 12.41, "b": 6.22, "c": 10.88}, "sites": [["Ga", "4a", 0.1804, 0.145, 0], ["Ga", "4a", 0.2321, 0.6374, 0.1695], ["Sn", "4a", 0.0212, 0.4455, 0.527], ["Sn", "4a", 0.0452, 0.0508, 0.3004], ["S", "4a", 0.0031, 0.138, 0.0578], ["S", "4a", 0.0595, 0.6377, 0.246], ["S", "4a", 0.1711, 0.964, 0.8156], ["S", "4a", 0.2142, 0.4879, 0.6471], ["S", "4a", 0.2271, 0.4934, 0.9778]]}}, "measured": ["Measured at an unlisted temperature: a = 12.410 Å, b = 6.220 Å and c = 10.880 Å (Acta Crystallographica C 39, 814, 1983; COD 2020143). The relaxed volume is 1.9% smaller. In the measured cell, the relaxed fractional coordinates put every atom within 0.08 Å of its measured place."], "notes_on_the_results": {"notes": ["Relaxed Ga₂Sn₂S₅: space group Pna2_1, 36 atoms in the primitive cell, 22.88 Å³ per atom, 4.33 g/cm³", "Neighbours: Ga1 and Ga2 have 4 S at 2.25 to 2.30 Å [GaS₄ tetrahedron, angles 100 to 118°]. Sn1 has 5 S at 2.64 to 3.22 Å and 1 Sn at 3.42 Å [1 more S at 3.63 Å]. Sn2 has 6 S at 2.64 to 3.43 Å and 1 Sn at 3.42 Å [1 more S at 3.69 Å]. S1 has 1 Ga at 2.29 Å and 3 Sn (1 at 2.64, 1 at 2.77 and 1 at 3.01 Å). S2 has 1 Ga at 2.30 Å and 3 Sn (1 at 2.64, 1 at 2.66 and 1 at 3.22 Å). S3 and S4 have 2 Ga at 2.28 to 2.29 Å (107 to 109° apart) and 1 Sn at 2.69 to 2.75 Å. S5 has 2 Ga at 2.25 and 2.27 Å (107° apart) and 1 Sn at 3.08 Å. The shortest Ga–Sn distance is 3.52 Å and Ga–Ga 3.63 Å.", "Formation energy: −0.608 eV per atom, from α-Ga (space group Cmce), white Sn (space group I4_1/amd; PBEsol puts this form 26 meV per atom lower than grey Sn) and orthorhombic S₈ (space group Fddd).", "Magnetism: no moments survive from a start with parallel spins.", "Band gap (PBEsol): 1.43 eV, indirect, from a point near k = (0, 0.25, 0) to a point near k = (0.33, 0.33, 0). At their nearest, the two edges' k-points lie 0.19 Å⁻¹ apart. The least direct gap is 1.48 eV, at a point near k = (0, 0.3, 0). Here k is in the reciprocal axes of the conventional cell."]}, "run_times": {"this_calculation": ["The learned potential PET-MAD, first guess at the structure, which DFT may not use (36 atoms): 17 s on 4 vCPUs (AMD EPYC).", "PBEsol single point (36 atoms, 12 k-points, spin-polarised): 73 s on 4 vCPUs (Intel Xeon).", "PBEsol single point (36 atoms, 54 k-points): 18 s on 16 vCPUs (AMD EPYC).", "PBEsol relaxation (36 atoms, 12 k-points, 8 steps): 25 s on 16 vCPUs (AMD EPYC).", "PBEsol single point with band energies, 3 runs (36 atoms, 12 k-points): from 22 s (bands at 28 k-points) to 31 s (bands at 48 k-points) on 16 vCPUs, summing to 81 s.", "PBEsol single point with band energies (36 atoms, 12 k-points, bands at 10 k-points): 52 s on 4 vCPUs (Intel Xeon).", "Together these used 43 vCPU-minutes."]}}